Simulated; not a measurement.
{"formula": "Nb2Au", "space_group": "P4/nmm", "property": "Mössbauer parameters", "of": {"nucleus": "197Au"}, "method": {"name": "r²SCAN", "program": "dft", "known_error": "Those of linear gold(I) were 11 to 38% too small, and those of square-planar gold(III) up to 1.9 mm/s off, most of all where the measured one is near zero."}, "notes": ["Spin–orbit coupling is left out, which can move the gradients at and beside Au. In our tests it moved some heavy elements' by next to nothing, and Bi's in Bi₂Se₃ by over half.", "The line was fitted to shifts from −1.47 to +2.45 mm/s, so one outside that range may be further off."], "values": {"sites": {"Au": {"isomer_shift_mm_per_s": null, "quadrupole_splitting_mm_per_s": -1.14, "Vzz_1e21_V_per_m2": -10.8, "asymmetry": 0, "Vzz_axis": "along c (towards a neighbouring Nb)"}}}, "structure": {"origin_choice": 2, "cell": {"a": 3.375, "c": 9.38}, "sites": [["Nb", "2c", 0.25, 0.25, 0.0845], ["Nb", "2c", 0.25, 0.25, 0.7434], ["Au", "2c", 0.25, 0.25, 0.4159]], "relaxed_in": "r²SCAN", "starting_structure": "a calculated one, made by putting other elements into a structure from the Materials Project or the Crystallography Open Database and relaxing it with the learned potential PET-OMat"}, "ground_state": {"method": "r²SCAN", "program": "dft", "energy_above_hull_meV_per_atom": 31, "magnetic_order": "none"}, "notes_on_the_results": {"notes": ["The parameters are for atoms at rest. Velocities are for the γ ray of 77.3 keV. The splitting has the sign of eQVzz, for the ground level's tabulated quadrupole moment Q of +547 mb (Stone, IAEA, INDC(NDS)-0833, 2021).", "At Au the isomer shift comes out as +4.22 mm/s.", "By Löwdin's projections in the DFT code, Au's d orbitals hold 9.55 electrons, and dxy + dx²−y² − (dxz + dyz)/2 − dz² is +0.03, with z along the axis of Vzz. These counts move charge from anions to cations, so they compare only between sites with like neighbours, and to about 0.03 electron. A positive imbalance makes Vzz more positive, but uneven p orbitals, which aren't counted, often outweigh it.", "The isomer shift is against a source in Pt, from the density at the nucleus by a straight line that is fitted to the measured shifts of 12 sites. It misses those by nearly a fifth of their range, so the shift isn't given as a value.", "The remaining notes are on the crystal's structure and ground state.", "Another structure of this formula, one from Alexandria in space group Fmmm, lies 22 meV per atom below the crystal."]}, "run_times": {"this_property": ["r²SCAN single point with electric field gradients (6 atoms, 3,468 k-points): 68 s on 4 vCPUs (Intel Xeon).", "r²SCAN single point with electric field gradients on a coarser k-mesh as a check (6 atoms, 1,690 k-points): 20 s on 4 vCPUs (Intel Xeon).", "r²SCAN single point (6 atoms, 864 k-points): 12 s on 4 vCPUs (AMD EPYC).", "Together these used 6.7 vCPU-minutes."]}}